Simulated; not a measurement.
{"material": "amorphous SiO₂/largely crystalline HfO₂ with an oxide layer of 75% Eu and 25% Ga", "family": "dipole layers between amorphous silica and largely crystalline hafnia", "design": {"dopant": "Ga", "codopant": "Eu", "share": 75}, "added_cations_1e14_per_cm2": {"Eu": 5.44, "Ga": 1.81}, "method": "Learned potentials made this structure. NEP89 quenched the two films, and PET-MAD relaxed them, and then, with every mass set to 25 u, melted the middle of the stack at 5000 K, held it at 3200 K for 4.5 ps, cooled it to 1400 K in 9 ps and then to 100 K, and relaxed it. r²SCAN in VASP at 420 eV (PAW, Γ point, dipole correction) then relaxed it for up to 12 steps, towards 0.12 eV/Å. Atoms tagged 0 stayed where the potentials put them, and those tagged 2 moved as one body. A threshold shift is the vacuum step of a blank, which is the same stack with a layer of HfO₂, less this stack's. The learned potential is poor for open 4f shells, so it melted Y in place of Eu, and only the DFT relaxation tells the two apart. There Eu is trivalent, with its 4f electrons held in the core, so their levels are left out of the gap. Our DFT code has no PAW file of Eu, Gd or Yb with 4f in the core, so VASP calculated these cells. The undoped ones are our DFT code's.", "check_against_measurements": "This method missed its check: for six elements, differences between mean shifts were 0.32 V off, where 0.25 was allowed and predicting no change gives 0.44. That supports a large change's direction, and not its size. The other quantities are unchecked. No measured shift was compared for Eu. No measured shift was compared for Ga.", "limits": "There is no silicon channel, gate metal or fixed charge, and the layer was put at the interface by hand. The potentials have no explicit long-range electrostatics. PET-MAD's energies favour large dipoles more than r²SCAN's do, so it probably exaggerates differences between layers. The slab's free faces can set its gap. The melt's height is fixed by an assumed volume for each oxide, which the added thickness mostly repeats.", "note": "This is one small glass. Its step scatters from glass to glass by 0.6 to 1.2 V, depending on the layer, so only the mean of many is a prediction. A state's shares are of its weight inside VASP's PAW spheres, and another division would give other shares.", "zero_of_the_shifts": "The blank only adds HfO₂ to HfO₂, which should shift nothing, yet its vacuum step lies 0.26 ± 0.05 V from that of the stack with no layer, for an unknown cause. So the zero of these shifts is unsure by about that much, and those from the blank were mostly more negative than the measured ones.", "threshold_shift_of_all_cells_V": {"mean": -0.338, "standard_error": 0.074, "cells": 128, "mean_from_the_stack_with_no_layer": -0.073}, "r2SCAN": {"vacuum_step_hafnia_less_silica_eV": -0.982, "slab_gap_eV": 4.361, "highest_filled_state_shares": {"O": 0.95, "Si": 0.0, "Hf": 0.05, "Eu": 0.0, "Ga": 0.0}, "lowest_empty_state_shares": {"O": 0.27, "Si": 0.02, "Hf": 0.17, "Eu": 0.4, "Ga": 0.14}, "threshold_shift_V": 0.209, "largest_force_left_eV_per_angstrom": 0.176, "dopants": {"Eu": {"effective_coordination_number": 5.55, "oxygen_bond_angstrom": 2.318, "share_of_its_oxygens_on_Si": 0.57, "share_of_its_oxygens_on_Hf": 0.53}, "Ga": {"effective_coordination_number": 3.81, "oxygen_bond_angstrom": 1.849, "share_of_its_oxygens_on_Si": 0.62, "share_of_its_oxygens_on_Hf": 0.38}}, "Si_O_Si_bridges": 39, "oxygens_on_one_Si": 18, "O_O_bonds": 0}, "structure_from_the_learned_potentials": {"cell_angstrom": [10.5, 10.5, 29.0], "elements": "O O O O O O Si O O O O Si O Si O O O O O O Si Si O O O Si O O Si Si O O Si O O O Si Si O O O Si O Si O Si O O O O O Si Si Si O O Si Si O Si O Si O Si O O O Si O O O Si O O O Hf O O O Hf Hf Hf O O O Hf Hf O O O O O O O O O O O Hf O O Hf O Hf O Hf O O Hf Hf O O Hf O O Hf Hf Hf O O O O O Hf Hf Hf O O O O O O Hf O O O Hf Hf O O Hf Hf O O Eu Eu O O O O O Eu Ga O Eu O Eu Ga O O O O O Eu", "tags": "10001101011011010100010001101011110100110100101110011000110110110010001012112222121121221212222111111221211221212112211222212111121221121112221211111111111111111111", "positions_angstrom": [[9.879, 8.125, 10.435], [0.661, 9.747, 8.209], [6.392, 0.08, 5.945], [7.056, 6.276, 7.834], [0.897, 9.502, 12.787], [6.96, 4.344, 10.014], [3.548, 4.322, 8.456], [2.639, 1.084, 12.824], [1.014, 5.761, 5.587], [2.217, 8.718, 10.238], [7.755, 1.214, 15.871], [2.032, 4.522, 5.885], [3.108, 6.867, 11.674], [6.26, 9.282, 9.908], [0.21, 8.219, 6.091], [8.543, 1.827, 9.399], [8.786, 9.761, 6.934], [7.265, 4.78, 12.756], [6.623, 9.384, 8.359], [3.448, 2.837, 9.104], [7.683, 5.137, 8.765], [3.558, 8.364, 11.087], [4.848, 4.446, 7.487], [6.923, 8.059, 6.009], [3.56, 4.6, 5.234], [10.177, 6.697, 9.593], [6.432, 3.688, 14.964], [0.083, 6.417, 7.998], [1.644, 10.061, 9.512], [8.781, 2.547, 7.959], [7.308, 8.397, 10.751], [2.196, 4.286, 11.75], [1.653, 9.582, 16.042], [3.806, 9.054, 12.548], [0.452, 0.403, 5.831], [0.09, 1.558, 12.993], [10.4, 6.648, 6.388], [6.131, 1.59, 6.512], [0.938, 6.085, 10.382], [8.639, 8.598, 13.02], [1.228, 3.154, 5.436], [2.407, 5.564, 10.864], [7.602, 1.926, 7.071], [0.953, 1.858, 6.398], [3.47, 5.41, 9.628], [5.069, 4.354, 5.88], [8.746, 5.999, 9.667], [4.831, 8.569, 10.143], [7.385, 2.332, 11.697], [2.431, 1.623, 7.007], [10.278, 2.245, 7.452], [1.151, 0.534, 12.338], [7.775, 1.15, 10.656], [3.51, 1.493, 8.199], [5.62, 2.829, 5.56], [5.017, 1.381, 7.665], [8.745, 8.821, 11.416], [7.77, 3.942, 11.44], [8.871, 6.285, 5.901], [7.677, 4.562, 14.338], [1.043, 0.532, 10.66], [7.275, 6.494, 6.243], [9.354, 4.029, 11.36], [1.466, 5.102, 15.318], [2.263, 4.556, 7.497], [8.531, 4.134, 7.827], [6.364, 0.344, 10.4], [10.399, 9.663, 6.764], [6.222, 5.468, 5.488], [3.064, 0.186, 9.008], [2.917, 9.604, 15.018], [7.186, 9.444, 6.824], [3.911, 9.071, 19.689], [4.029, 10.111, 23.754], [5.918, 1.171, 17.932], [9.258, 7.919, 19.618], [9.265, 2.464, 21.753], [7.525, 7.671, 23.709], [7.531, 10.114, 23.757], [5.776, 3.712, 23.337], [5.862, 2.565, 19.569], [7.528, 1.054, 22.232], [7.547, 9.051, 19.494], [7.524, 1.37, 20.107], [4.026, 2.418, 23.704], [0.489, 0.043, 18.451], [4.031, 6.298, 22.231], [9.278, 10.434, 21.943], [7.743, 9.079, 15.919], [4.025, 4.862, 23.762], [0.426, 6.526, 20.08], [2.271, 2.458, 21.751], [0.531, 4.858, 23.766], [9.273, 7.712, 21.751], [5.78, 10.435, 21.939], [7.51, 3.878, 19.866], [6.034, 3.742, 17.723], [4.038, 3.692, 19.603], [2.248, 2.686, 19.674], [7.537, 6.549, 20.064], [0.473, 3.797, 19.861], [5.78, 8.963, 23.329], [5.774, 2.462, 21.748], [4.078, 0.042, 18.348], [7.526, 4.863, 23.766], [9.195, 2.581, 19.644], [1.968, 3.746, 17.878], [0.521, 2.416, 23.707], [9.275, 3.713, 23.341], [5.77, 7.888, 19.528], [5.78, 5.182, 21.947], [2.276, 1.154, 18.394], [7.528, 6.302, 22.236], [4.056, 6.583, 20.047], [2.239, 9.303, 17.593], [2.282, 8.96, 23.329], [0.532, 6.296, 22.234], [7.57, 10.108, 17.658], [0.713, 0.416, 16.287], [2.287, 7.707, 21.744], [7.52, 2.42, 23.709], [4.035, 7.669, 23.702], [9.279, 5.186, 21.954], [2.28, 7.826, 19.641], [4.028, 1.049, 22.229], [0.45, 5.246, 18.415], [9.228, 3.858, 17.865], [0.604, 9.04, 19.809], [0.416, 1.289, 20.105], [0.536, 7.666, 23.701], [5.52, 0.594, 14.377], [2.28, 5.18, 21.944], [9.279, 8.965, 23.334], [9.279, 1.191, 18.081], [1.167, 3.412, 15.183], [0.529, 10.107, 23.76], [7.498, 5.182, 18.377], [5.913, 2.154, 15.995], [4.23, 1.203, 20.028], [2.276, 10.432, 21.94], [0.527, 1.048, 22.234], [2.277, 3.712, 23.337], [2.148, 6.444, 18.222], [5.781, 7.711, 21.744], [0.375, 3.687, 12.754], [7.591, 10.229, 14.103], [5.645, 9.22, 17.882], [3.035, 4.958, 15.847], [1.195, 5.811, 13.915], [9.487, 9.102, 17.863], [0.375, 5.638, 16.37], [9.72, 2.363, 16.06], [3.867, 0.103, 13.693], [5.907, 6.446, 18.086], [1.949, 7.934, 13.565], [3.919, 1.861, 16.277], [9.282, 7.408, 15.955], [2.648, 3.074, 16.27], [7.935, 5.882, 15.24], [8.724, 10.497, 11.33], [9.164, 6.486, 18.094], [9.033, 3.632, 14.427], [0.777, 8.329, 15.495], [4.026, 5.273, 18.101]]}, "structure_after_r2SCAN": {"cell_angstrom": [10.5, 10.5, 29.0], "elements": "O O O O O O Si O O O O Si O Si O O O O O O Si Si O O O Si O O Si Si O O Si O O O Si Si O O O Si O Si O Si O O O O O Si Si Si O O Si Si O Si O Si O Si O O O Si O O O Si O O O Hf O O O Hf Hf Hf O O O Hf Hf O O O O O O O O O O O Hf O O Hf O Hf O Hf O O Hf Hf O O Hf O O Hf Hf Hf O O O O O Hf Hf Hf O O O O O O Hf O O O Hf Hf O O Hf Hf O O Eu Eu O O O O O Eu Ga O Eu O Eu Ga O O O O O Eu", "tags": "10001101011011010100010001101011110100110100101110011000110110110010001012112222121121221212222111111221211221212112211222212111121221121112221211111111111111111111", "positions_angstrom": [[9.883, 8.1, 10.364], [0.661, 9.747, 8.209], [6.392, 0.08, 5.945], [7.056, 6.276, 7.834], [0.73, 9.401, 12.67], [6.852, 4.321, 9.909], [3.548, 4.322, 8.456], [2.363, 1.092, 12.809], [1.014, 5.761, 5.587], [2.183, 8.669, 10.137], [7.623, 1.19, 15.478], [2.032, 4.522, 5.885], [3.161, 6.832, 11.558], [6.245, 9.201, 9.883], [0.21, 8.219, 6.091], [8.52, 1.719, 9.361], [8.786, 9.761, 6.934], [7.269, 4.872, 12.532], [6.623, 9.384, 8.359], [3.448, 2.837, 9.104], [7.683, 5.137, 8.765], [3.556, 8.327, 10.932], [4.848, 4.446, 7.487], [6.923, 8.059, 6.009], [3.56, 4.6, 5.234], [10.183, 6.652, 9.58], [6.24, 3.548, 14.458], [0.083, 6.417, 7.998], [1.63, 10.059, 9.487], [8.781, 2.547, 7.959], [7.285, 8.317, 10.738], [2.322, 4.181, 11.59], [1.592, 9.409, 15.756], [3.759, 9.122, 12.323], [0.452, 0.403, 5.831], [-0.197, 1.4, 12.993], [10.4, 6.648, 6.388], [6.131, 1.59, 6.512], [0.926, 6.007, 10.393], [8.677, 8.359, 12.973], [1.228, 3.154, 5.436], [2.446, 5.524, 10.796], [7.602, 1.926, 7.071], [0.953, 1.858, 6.398], [3.49, 5.47, 9.551], [5.069, 4.354, 5.88], [8.735, 5.986, 9.681], [4.83, 8.446, 9.987], [7.289, 2.281, 11.623], [2.431, 1.623, 7.007], [10.278, 2.245, 7.452], [0.934, 0.442, 12.31], [7.719, 1.08, 10.613], [3.51, 1.493, 8.199], [5.62, 2.829, 5.56], [5.017, 1.381, 7.665], [8.745, 8.693, 11.388], [7.677, 3.885, 11.296], [8.871, 6.285, 5.901], [7.531, 4.471, 14.116], [0.945, 0.498, 10.625], [7.275, 6.494, 6.243], [9.246, 3.853, 11.021], [1.287, 5.041, 14.836], [2.263, 4.556, 7.497], [8.531, 4.134, 7.827], [6.307, 0.25, 10.426], [10.399, 9.663, 6.764], [6.222, 5.468, 5.488], [3.064, 0.186, 9.008], [2.901, 9.483, 14.805], [7.186, 9.444, 6.824], [3.81, 8.928, 19.279], [3.906, 9.978, 23.216], [5.727, 1.064, 17.474], [9.132, 7.777, 19.122], [9.142, 2.332, 21.215], [7.402, 7.538, 23.171], [7.408, 9.981, 23.219], [5.654, 3.579, 22.799], [5.738, 2.475, 19.06], [7.405, 0.921, 21.694], [7.427, 8.923, 19.045], [7.393, 1.246, 19.565], [3.904, 2.285, 23.166], [0.347, -0.086, 18.042], [3.908, 6.165, 21.693], [9.155, 10.301, 21.405], [7.559, 9.051, 15.562], [3.903, 4.728, 23.224], [0.304, 6.403, 19.572], [2.148, 2.325, 21.214], [0.409, 4.725, 23.229], [9.15, 7.579, 21.213], [5.657, 10.302, 21.402], [7.373, 3.767, 19.242], [5.89, 3.617, 17.165], [3.909, 3.542, 19.058], [2.112, 2.569, 19.147], [7.42, 6.419, 19.536], [0.358, 3.683, 19.353], [5.658, 8.83, 22.791], [5.651, 2.329, 21.211], [3.955, -0.115, 17.962], [7.404, 4.73, 23.228], [9.058, 2.506, 19.123], [1.821, 3.613, 17.342], [0.399, 2.283, 23.169], [9.152, 3.58, 22.803], [5.664, 7.747, 19.045], [5.657, 5.05, 21.409], [2.173, 1.015, 17.911], [7.405, 6.168, 21.699], [3.933, 6.453, 19.521], [2.138, 9.128, 17.303], [2.159, 8.827, 22.792], [0.409, 6.162, 21.696], [7.432, 10.045, 17.302], [0.632, 0.218, 15.904], [2.164, 7.574, 21.207], [7.398, 2.287, 23.172], [3.912, 7.536, 23.164], [9.157, 5.053, 21.417], [2.15, 7.71, 19.127], [3.905, 0.916, 21.691], [0.308, 5.134, 17.908], [9.15, 3.74, 17.372], [0.467, 8.912, 19.366], [0.309, 1.193, 19.608], [0.414, 7.533, 23.163], [5.421, 0.559, 14.027], [2.157, 5.047, 21.406], [9.156, 8.832, 22.797], [9.17, 1.073, 17.632], [1.077, 3.358, 14.659], [0.407, 9.974, 23.222], [7.399, 5.098, 17.709], [5.763, 2.08, 15.591], [4.106, 1.085, 19.562], [2.153, 10.299, 21.403], [0.404, 0.915, 21.696], [2.155, 3.579, 22.799], [1.99, 6.33, 17.717], [5.658, 7.578, 21.207], [0.348, 3.55, 12.369], [7.478, 10.258, 13.729], [5.528, 9.121, 17.471], [2.87, 4.969, 15.314], [0.955, 5.748, 13.439], [9.345, 9.015, 17.424], [0.191, 5.51, 15.888], [9.699, 2.178, 15.549], [3.718, 0.128, 13.521], [5.818, 6.363, 17.565], [1.938, 7.815, 13.327], [3.773, 1.791, 15.655], [9.1, 7.394, 15.407], [2.558, 3.047, 15.73], [7.651, 5.611, 15.291], [8.623, 10.395, 11.365], [9.062, 6.387, 17.603], [8.928, 3.636, 14.08], [0.765, 8.124, 15.245], [3.918, 5.18, 17.548]]}, "run_times": ["melt and quench of 2 cells with the learned potential PET-MAD, 64 runs (164 atoms): 2,820 to 4,438 s each on 4 vCPUs (AMD EPYC, Intel Xeon).", "r²SCAN relaxation in VASP, 128 runs (164 atoms): 998 to 4,667 s each on 16 vCPUs (AMD EPYC, Intel Xeon).", "HSE06 single point in VASP, 4 runs (164 atoms): 1,735 to 1,908 s each on 16 vCPUs (AMD EPYC, Intel Xeon)."]}